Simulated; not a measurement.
{"formula": "Sr2ZnSbN", "space_group": "P2_1/m", "property": "refractive index and optical absorption", "method": {"name": "r²SCAN+rVV10 by independent particles, moved to HSE06's gap, without excitons, local fields, phonons or spin–orbit coupling", "program": "dft", "known_error": "In our tests on 54 crystals with direct gaps over 1.2 eV, it missed the refractive index measured below the gap by 3% on average, while Abbe numbers were about a quarter too high, and absorption near the edge was often only half the measured."}, "notes": ["If p, d or f levels of Sb form a band edge, spin–orbit coupling mixes them, which can brighten a weak or forbidden transition, though not one that parity forbids, and can shrink the spread between polarisations.", "The onsets share the error of HSE06's gap. In our tests on 150 semiconductors to which it gave 1 to 4 eV, HSE06 missed the measured gap by 0.3 eV on average, and was up to about 1 eV too narrow in ionic ones.", "The remaining notes are on the crystal's structure and ground state.", "Without spin–orbit coupling, a narrow gap in r²SCAN+rVV10 of a compound of Sb, Te, Hg or Tl can be too wide as well as too narrow."], "caution": "Some of these results are doubtful; see the notes after them.", "structure": {"cell": {"a": 7.07, "b": 4.183, "c": 8.773, "beta": 108.41}, "sites": [["Sr", "2e", 0.1887, 0.25, 0.3686], ["Sr", "2e", 0.1959, 0.25, 0.9686], ["Zn", "2e", 0.5505, 0.25, 0.7585], ["Sb", "2e", 0.6801, 0.25, 0.3012], ["N", "2e", 0.8326, 0.25, 0.8318]], "relaxed_in": "r²SCAN+rVV10", "starting_structure": "a calculated one from the Alexandria database"}, "values": {"refractive_index_at_long_wavelengths": 2.82, "electronic_permittivity": 7.97, "refractive_index_at_589_nm": 3.43, "refractive_index_at_589_nm_by_polarisation": {"at 5° from c": 3.0, "nearly perpendicular to the bc plane": 3.36, "along b": 3.88}, "birefringence_at_long_wavelengths": 0.425, "birefringence_at_589_nm": 0.881, "abbe_number": null, "onset_of_direct_absorption_at_1_per_μm_eV": 1.91, "onset_above_band_gap_eV": 0.89, "onset_of_direct_absorption_at_10_per_μm_eV": 2.46, "direct_absorption_at_589_nm_per_μm": 2.0, "efficiency_of_an_ideal_solar_cell_0.5_μm_thick_by_direct_absorption_percent": 11.9}, "ground_state": {"method": "r²SCAN+rVV10", "program": "dft", "energy_above_hull_meV_per_atom": 0, "magnetic_order": "none"}, "notes_on_the_results": {"notes": ["Every transition is moved up by 0.37 eV, which makes the least direct gap 1.51 eV, as in HSE06. The band gap in HSE06 is 1.02 eV, and without phonons nothing is absorbed between the two.", "The transition across r²SCAN+rVV10's least direct gap, at Γ, is forbidden or nearly so: its Kane energy 2|p|²/m is under 0.01 eV. The first transition at that point whose mean Kane energy is 1 eV or more lies 0.24 eV higher.", "Direct absorption that is under 1 per μm, but can still matter in a thick piece, begins at the least direct gap of 1.51 eV.", "Some polarisation reaches 1 per μm at 1.76 eV, and at 2.48 eV all of them do, a spread of 0.72 eV.", "Up to 9 eV, the mean ε₂, smoothed, has peaks of 11 at 3.6 eV and 8.2 at 5.0 eV.", "Light of 589 nm lies above the direct gap, so the index there is the real part of a complex one, which we haven't tested and which can change fast with the wavelength. The mean index rises by 0.6886 from 656 to 486 nm, for an Abbe number of 3.5, which doesn't count, since the crystal absorbs at or near those wavelengths.", "Sunlight (AM1.5G) offers 46.9 mA/cm² above the band gap of 1.02 eV, of which a film 500 nm thick on a mirror, with no reflection at its front, absorbs 18.3. With only the radiative loss of a perfect absorber with that gap, a film's efficiency would be 11.9%. That counts only direct absorption. With so indirect a gap a real film also absorbs with a phonon's help, as silicon does, and could be far more efficient."]}, "run_times": {"this_property": ["HSE06 single point with band energies (10 atoms, 72 k-points, bands at 1 k-point): 85 s on 16 vCPUs (Intel Xeon).", "r²SCAN+rVV10 single point with independent-particle optics, 2 runs (10 atoms, 140 k-points): 54 s (1 k-point for the optics, 36 empty bands) and 16 min (66 empty bands) on 4 vCPUs (Intel Xeon).", "Together these used 89 vCPU-minutes."]}}